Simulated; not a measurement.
{"formula": "BaPt2P3", "space_group": "P2_1/c", "property": "point defect", "of": {"defect": "Pt vacancy", "site": ["Pt", "2b", 0.5, 0, 0]}, "method": {"name": "HSE06 supercell at one k-point, with the atoms held where r²SCAN left them after a search in PBEsol, and corrected for its size", "program": "VASP 6.6.1, with our DFT code for the band gap and the permittivities, and pydefect 0.10.1 for the correction", "known_error": "This sort of defect wasn't checked systematically, but donors' levels deeper than 0.1 eV were 0.3 eV from measured ones on average, and anion vacancies' 0.5 eV."}, "notes": ["VASP then ran HSE06 on four of the defect's structures and on the perfect cell, with the atoms held. Those are the states that were stable in r²SCAN or might become so, and the hybrid hasn't tested any other charge. The valence-band top is the perfect cell's highest level, moved by r²SCAN's step from its k-point to the true top, and the gap of 0.5 eV is HSE06's by our DFT code. These values leave out spin–orbit coupling, which hardly changes the ground state's gap."], "caution": "Some of these results are doubtful; see the notes after them.", "structure": {"cell": {"a": 8.365, "b": 5.802, "c": 11.7, "beta": 106.78}, "sites": [["Ba", "4e", 0.2403, 0.0861, 0.3521], ["Pt", "2a", 0, 0, 0], ["Pt", "2b", 0.5, 0, 0], ["Pt", "4e", 0.3384, 0.5161, 0.1613], ["P", "4e", 0.0693, 0.1207, 0.5699], ["P", "4e", 0.2757, 0.6158, 0.5829], ["P", "4e", 0.4551, 0.1522, 0.1746]], "relaxed_in": "r²SCAN", "starting_structure": "a calculated one from the Materials Project"}, "values": {"host_band_gap_eV": 0.47}, "ground_state": {"method": "r²SCAN", "program": "our DFT code", "energy_above_hull_meV_per_atom": 0, "magnetic_order": "none"}, "notes_on_the_results": {"notes": ["Charges from +4 to −2 were calculated, in a supercell of 48 atoms whose images lie 10.2 Å apart. There, at one mean-value k-point, away from Γ, VASP relaxed 19 defect structures with PBEsol, and then, with r²SCAN, the best at each charge that the defect held. A relaxation stops, often at its first step in the second functional, once it is predicted to gain under 4 meV more in the first or 8 meV in the second, and that gain is counted. One that runs out of steps may have up to 50 meV left. The size correction (after Kumagai and Oba) uses a static permittivity of 20 to 36 by axis. Of three sites it is on the one that is lowest at a charge of 0, by 1.68 and 1.92 eV in PBEsol. Its other charges were started only there, and on another site its levels may differ.", "As the Fermi level rises through the gap, the defect's charge seems to go from +3 to +2, then 0, then −2. (+3/+2) isn't settled, and came out 0.04 eV above the valence-band top and 0.43 eV below the conduction-band bottom. (+2/0) isn't settled: at a charge of +1, its electron might trap itself in so polar a crystal, and no distortion that would trap it was calculated. Whatever that state's energy, the charges +2 and 0 cross 0.20 eV above the valence-band top and 0.27 eV below the conduction-band bottom. The charge of 0 may not be stable at all, since the state at a charge of +1 may lie lower. (0/−2) isn't settled: at a charge of −1, its hole might trap itself in so polar a crystal, and no distortion that would trap it was calculated. Whatever that state's energy, the charges 0 and −2 cross 0.30 eV above the valence-band top and 0.17 eV below the conduction-band bottom. The charge of 0 may not be stable at all, since the state at a charge of −1 may lie lower.", "Counting from the valence-band top, the study from r²SCAN's energies, in the same gap, has (+2/0) unsettled at 0.24 eV; (0/−2) unsettled at 0.39 eV. Not all of that study's levels are settled.", "At a charge of 0, its 4 nearest P (at first 2.35 to 2.44 Å away) move by under 0.05 Å on average. At a charge of −2, its 4 nearest P (at first 2.35 to 2.44 Å away) move about 0.05 Å outwards. At a charge of +2, its 4 nearest P (at first 2.35 to 2.44 Å away) move by under 0.05 Å on average. At a charge of +3, with one unpaired electron and 42% of the atoms' spin on four P, its 4 nearest P (at first 2.35 to 2.44 Å away) move by up to 0.2 Å outwards and 0.1 Å inwards.", "That near the valence-band top, and at so high a charge, (+3/+2) may not lie in the gap at all, given the error of the correction for the cell's size.", "The study in r²SCAN has these doubts, which the hybrid hasn't tested. Two or more of the vacancy's holes can bond the anions around it in many ways, and the search began from few of those. In our tests on cations' vacancies a wider one lowered some states by over 1 eV, and changed the stable charges of 25 of 38, mostly by adding a positive one low in the gap. So at the charges that hold that many holes the energy may be too high, and a stable charge or a level may be missing or wrong.", "In r²SCAN another spin lay about as low at a charge of +2. The hybrid wasn't run with that spin, so such a charge may be more stable than it seems here.", "The remaining notes are on the crystal's structure and ground state.", "In r²SCAN, a gap as narrow as this crystal's is often half the real one, or less."]}, "run_times": {"this_property": ["Our DFT code, r²SCAN single point (24 atoms, 18 k-points): 16 s on 4 vCPUs (AMD EPYC).", "Our DFT code, HSE06 single point with band energies, 3 runs (24 atoms, 36 k-points): from 7.2 min (bands at 6 k-points) to 9.8 min (bands at 14 k-points) on 32 vCPUs (AMD EPYC), summing to 27 min.", "Our DFT code, r²SCAN single point with band energies (24 atoms, 36 k-points, bands at 4 k-points): 9 s on 16 vCPUs (AMD EPYC).", "Our DFT code, r²SCAN DFPT Γ-point phonons, permittivity and Born charges with their ground state (24 atoms, 80 k-points, further k-points of its own for the field's response): 12 min on 16 vCPUs (AMD EPYC).", "pydefect, finite-size charge corrections, 25 runs: 2 to 3 s each on 4 vCPUs, summing to 57 s.", "Its runs, timed or not, include those on the perfect crystal, and the semilocal search for the defect's structures."]}}